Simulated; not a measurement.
{"material": "amorphous La₅₉Hf₄₁ oxynitride with 28% N", "family": "amorphous high-κ oxides", "design": {"base": "Hf", "second": "La", "second_percent": 59, "third": null, "third_percent": 0, "fourth": null, "fourth_percent": 0, "nitrogen": 28}, "nominal_atomic_percent": {"Hf": 16.43, "La": 23.64, "N": 16.78, "O": 43.15}, "method": "One cell of this glass, which learned potentials quenched from the melt and DFT then relaxed. One cell's values scatter about the glass's. Springs kept the hot anions from pairing. So fast a quench leaves more disorder than a real glass has, and the composition may really crystallise or unmix. VASP then calculated the cells in r²SCAN+rVV10 at one k-point, without spin. A learned potential proposes how the ions follow a strain or a field, and directions in which it slides are pinned. That can leave one cell's modulus a fifth too high. The moduli are Voigt's averages, an upper bound. Neighbours are counted within 1.32 times the cation's usual distance to its three nearest anions, and their means are over the cations. The mean bond length averages each kind of bond's median. The formation energy is from the elements' crystals and molecules, with no correction. The electrons' responses are plain r²SCAN's. The spectrum is of independent electrons on a finer mesh, with the empty bands raised by HSE06's shift. Tauc's line is fitted where α is 30,000 to 200,000 per cm, and no gap is given where it ends well below the cells' lowest transitions. The index is at 633 nm, from ε∞ in a finite field, with that spectrum's dispersion.", "check_against_measurements": {"summary": "Against measurements on dense films and bulk glasses of oxides and oxynitrides, this method's mean error, and its root-mean-square error in a change, were: density 1% low and 5% (45 cases); Young's modulus 18% low and 21% (29 cases); index 1% high and 3% (34 cases); dielectric constant κ 3% low and 37% (76 cases); Tauc gap 13% low and 23% (31 cases, and 1 with no value). Over amorphous materials of all sorts, they were 1% high and 2% for 50 bond lengths, and 1% high and 13% for 53 coordination numbers. No formation energy or thermal conductivity was compared.", "properties": {"density": {"bar": "met", "least_change_taken_as_resolved": "12%"}, "Young's modulus": {"bar": "missed, with an error in a change of 21% (23% among films), against a bar of 11% and 64% for predicting no change", "least_change_taken_as_resolved": "26%"}, "refractive index": {"bar": "missed, with an error in a change of 4.1% among films, against a bar of 3.5% and 19% for predicting no change", "least_change_taken_as_resolved": "7%"}, "dielectric constant κ": {"bar": "missed, with an error in a change of 37% (45% among films), against a bar of 15% and 90% for predicting no change", "least_change_taken_as_resolved": "57%"}, "Tauc gap": {"bar": "missed, with an error in a change of 23%, against a bar of 9% and 39% for predicting no change", "least_change_taken_as_resolved": "26%"}, "mean bond length": {"bar": "missed, with an error in a change of 2.7% among films, against a bar of 2% and 22% for predicting no change", "least_change_taken_as_resolved": "4%"}, "mean coordination number": {"bar": "missed, with an error in a change of 13% (15% among films), against a bar of 10% and 69% for predicting no change", "least_change_taken_as_resolved": "17%"}}}, "known_limit": "In the comparison with measurements, five of nine films with much La or Zr had a calculated κ of 1.6 to 1.8 times the measured one, though two of LaLuO₃ had a third too little. So a rise in κ that comes from adding either may not be real.", "atoms_in_the_cell": {"Hf": 17, "La": 23, "N": 17, "O": 43}, "density_g_per_cm3": 7.792, "youngs_modulus_gpa": 116.98, "mean_coordination": 6.325, "mean_bond_length_angstrom": 2.355, "formation_energy_ev_per_atom": -3.129, "static_dielectric_constant": 28.164, "refractive_index": 2.311, "tauc_gap_ev": 3.624, "bulk_modulus_gpa": 110.206, "shear_modulus_gpa": 44.207, "electronic_dielectric_constant": 5.066, "hse06_gap_between_levels_at_gamma_ev": 3.392, "failures": [], "structure_from_the_learned_potential": {"cubic_cell_side_angstrom": 11.54, "positions_angstrom": {"Hf": [[10.63, 3.137, 7.301], [5.062, 6.28, 5.193], [8.246, 7.259, 4.03], [8.238, 0.089, 11.264], [1.262, 9.01, 9.645], [0.181, 0.985, 5.176], [5.919, 0.472, 9.45], [9.227, 2.952, 4.189], [8.725, 9.17, 9.407], [8.359, 0.749, 7.374], [5.663, 5.628, 1.772], [1.239, 9.54, 2.973], [2.298, 6.688, 3.207], [8.857, 5.18, 2.037], [3.797, 0.183, 3.98], [3.599, 5.99, 7.99], [0.019, 6.195, 0.794]], "La": [[11.509, 6.309, 8.524], [7.98, 6.257, 7.325], [5.857, 9.555, 6.15], [7.517, 6.564, 10.772], [3.151, 0.562, 7.558], [8.07, 11.377, 3.824], [2.787, 3.413, 2.038], [2.979, 6.635, 11.312], [6.363, 2.147, 1.607], [11.091, 0.313, 9.205], [9.11, 3.324, 10.566], [3.171, 11.318, 0.398], [5.429, 3.79, 9.925], [2.34, 3.551, 5.747], [6.286, 9.322, 1.543], [10.304, 9.48, 5.833], [11.177, 1.333, 1.708], [2.293, 8.554, 6.286], [4.874, 8.672, 9.516], [9.908, 8.815, 1.458], [1.612, 3.156, 10.177], [11.049, 5.74, 4.798], [6.072, 2.943, 5.718]], "N": [[4.688, 4.758, 6.575], [8.78, 5.003, 4.138], [1.001, 2.091, 7.219], [7.37, 6.837, 2.148], [8.08, 11.15, 9.127], [9.998, 1.079, 11.255], [2.991, 10.402, 2.616], [10.34, 6.541, 2.48], [2.593, 7.679, 8.819], [8.1, 9.087, 11.296], [10.19, 1.066, 3.881], [1.341, 4.705, 0.496], [8.857, 9.151, 3.508], [7.446, 11.413, 1.57], [1.313, 7.711, 1.767], [6.744, 7.328, 5.376], [6.986, 1.731, 10.788]], "O": [[0.45, 7.321, 10.677], [9.55, 7.331, 5.72], [11.118, 3.263, 5.214], [11.529, 10.502, 1.797], [3.455, 10.582, 5.78], [3.721, 7.51, 4.336], [9.676, 5.535, 0.042], [7.972, 10.685, 6.18], [4.972, 10.603, 8.192], [1.779, 1.593, 4.067], [10.724, 9.696, 9.845], [9.55, 3.226, 2.062], [7.325, 2.219, 3.798], [10.149, 5.071, 7.046], [3.081, 4.666, 9.492], [4.096, 1.804, 5.541], [3.618, 5.893, 1.936], [7.575, 4.691, 9.304], [1.753, 10.955, 9.155], [1.789, 1.72, 0.527], [2.752, 9.183, 11.043], [4.44, 7.596, 6.884], [0.315, 8.649, 7.577], [5.345, 7.295, 0.387], [5.359, 10.665, 10.994], [10.412, 0.201, 6.807], [5.429, 4.893, 3.669], [0.643, 10.534, 4.803], [7.177, 4.519, 0.787], [9.324, 7.182, 9.005], [1.718, 4.868, 3.811], [9.503, 2.045, 8.573], [4.202, 1.622, 9.507], [8.672, 2.518, 6.181], [0.979, 7.875, 4.462], [7.06, 8.334, 8.443], [4.255, 1.418, 2.342], [11.219, 3.932, 9.207], [6.453, 1.484, 7.638], [1.806, 5.657, 6.873], [4.695, 3.906, 0.65], [5.64, 10.873, 4.095], [5.158, 6.217, 9.432]]}}, "structure_relaxed_by_dft": {"cubic_cell_side_angstrom": 11.51, "positions_angstrom": {"Hf": [[10.595, 3.124, 7.29], [5.055, 6.278, 5.174], [8.243, 7.236, 4.028], [8.212, 0.085, 11.236], [1.252, 8.994, 9.634], [0.188, 0.973, 5.176], [5.896, 0.474, 9.433], [9.203, 2.935, 4.179], [8.695, 9.156, 9.359], [8.32, 0.766, 7.357], [5.64, 5.604, 1.76], [1.235, 9.493, 2.942], [2.297, 6.658, 3.202], [8.832, 5.169, 2.046], [3.775, 0.182, 3.961], [3.593, 5.984, 7.956], [0.033, 6.176, 0.789]], "La": [[11.496, 6.279, 8.5], [7.967, 6.231, 7.316], [5.841, 9.529, 6.139], [7.516, 6.566, 10.763], [3.136, 0.561, 7.549], [8.037, 11.329, 3.818], [2.771, 3.394, 2.029], [2.986, 6.606, 11.28], [6.342, 2.161, 1.613], [11.065, 0.324, 9.178], [9.096, 3.326, 10.558], [3.115, 11.276, 0.342], [5.423, 3.788, 9.869], [2.33, 3.537, 5.728], [6.18, 9.342, 1.552], [10.262, 9.465, 5.813], [11.156, 1.322, 1.705], [2.28, 8.536, 6.257], [4.87, 8.648, 9.497], [9.851, 8.788, 1.448], [1.624, 3.109, 10.128], [11.032, 5.718, 4.794], [6.06, 2.945, 5.688]], "N": [[4.711, 4.759, 6.568], [8.736, 4.975, 4.143], [1.019, 2.064, 7.231], [7.361, 6.808, 2.142], [8.037, 11.135, 9.098], [9.967, 1.086, 11.226], [2.967, 10.379, 2.585], [10.332, 6.515, 2.504], [2.585, 7.67, 8.764], [8.05, 9.068, 11.246], [10.166, 1.039, 3.875], [1.324, 4.665, 0.483], [8.904, 9.123, 3.532], [7.419, 11.377, 1.576], [1.336, 7.664, 1.735], [6.735, 7.322, 5.375], [6.972, 1.732, 10.772]], "O": [[0.456, 7.308, 10.641], [9.539, 7.312, 5.721], [11.106, 3.223, 5.208], [0.008, 10.452, 1.737], [3.435, 10.569, 5.766], [3.73, 7.511, 4.291], [9.652, 5.568, 0.046], [7.949, 10.666, 6.167], [4.953, 10.57, 8.181], [1.787, 1.566, 4.048], [10.679, 9.684, 9.835], [9.514, 3.208, 2.057], [7.309, 2.194, 3.797], [10.13, 5.053, 7.027], [3.047, 4.667, 9.446], [4.079, 1.8, 5.52], [3.605, 5.851, 1.941], [7.561, 4.684, 9.269], [1.774, 10.993, 9.287], [1.772, 1.704, 0.527], [2.761, 9.109, 11.02], [4.421, 7.568, 6.833], [0.329, 8.699, 7.592], [5.329, 7.254, 0.412], [5.34, 10.652, 10.975], [10.382, 0.233, 6.785], [5.418, 4.875, 3.664], [0.646, 10.49, 4.78], [7.161, 4.503, 0.775], [9.323, 7.186, 8.972], [1.72, 4.834, 3.8], [9.459, 2.047, 8.563], [4.186, 1.624, 9.494], [8.644, 2.529, 6.175], [0.972, 7.821, 4.436], [7.042, 8.316, 8.391], [4.249, 1.42, 2.34], [11.197, 3.91, 9.17], [6.415, 1.49, 7.623], [1.795, 5.645, 6.827], [4.685, 3.919, 0.634], [5.607, 10.785, 4.041], [5.137, 6.218, 9.402]]}}, "run_times": ["melt and quench on the learned potential PET-MAD-S 1.6, 6 runs (97 to 102 atoms): 5,780 to 6,325 s each on 4 vCPUs (AMD EPYC, Intel Xeon).", "r²SCAN+rVV10 relaxation in VASP, 6 runs (97 to 102 atoms): 573 to 1,590 s each on 16 vCPUs (AMD EPYC, Intel Xeon).", "r²SCAN response to a field in VASP, 4 runs (100 to 102 atoms): 2,481 to 4,679 s each on 16 vCPUs (AMD EPYC, Intel Xeon).", "r²SCAN+rVV10 force constants in VASP, 4 runs (100 to 102 atoms): 1,026 to 3,025 s each on 16 vCPUs (AMD EPYC, Intel Xeon).", "r²SCAN+rVV10 elastic constants in VASP, 6 runs (97 to 102 atoms): 1,588 to 4,435 s each on 16 vCPUs (AMD EPYC, Intel Xeon).", "HSE06 levels in VASP, 4 runs (100 to 102 atoms): 417 to 640 s each on 16 vCPUs (AMD EPYC, Intel Xeon).", "r²SCAN optical spectrum in VASP, 4 runs (100 to 102 atoms): 782 to 1,052 s each on 16 vCPUs (AMD EPYC, Intel Xeon)."]}